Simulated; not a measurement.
{"formula": "Fe2SiO4", "space_group": "R-3", "property": "infrared spectrum", "method": {"name": "r²SCAN+U (U = 2.5 eV on Fe), from the harmonic vibrations at Γ and the Born charges, with those charges from Berry phases, and with the electronic permittivity in HSE06", "program": "dft", "known_error": "In our tests of r²SCAN on 200 measured infrared and Raman lines of 41 crystals, half of the frequencies were within 1.6% and nine in ten within 7%, soft ones worst, but no intensity was compared with a measurement; none of those tests was on a magnet."}, "notes": ["In our tests HSE06's electronic permittivity was 5% below the measured one in MnO, and 7 to 25% below PBEsol+U's in four oxides.", "By symmetry, the optical modes are 5Ag + 5Eg, seen in Raman spectra alone; and 8Au + 8Eu, seen in infrared spectra alone.", "Only a few kinds of bond are examined in naming a mode's motion, so it may also stretch others.", "The magnetic order has less symmetry than the atoms, and the modes are averaged over its domains, so any splitting that it causes is left out.", "The lines are at their harmonic, transverse frequencies. Stability away from Γ wasn't calculated. Intensities are areas, averaged over directions and for a mole of the formula as it's written. A relative one has the largest as 100, and is null where symmetry forbids the line. Brackets give the direction of the field that is absorbed. Only the main shares of the kinetic energy are given.", "The remaining notes are on the crystal's structure and ground state.", "The measured crystal that matches it was made under high pressure, and may be only metastable at normal pressure.", "A real form can lie above another if it is made at high pressure or temperature. DFT can also misrank two forms, as r²SCAN puts rutile above anatase, and hcp Co above bcc.", "In our tests on oxides, the gap in r²SCAN with a U missed measured ones by 0.5 eV on average, and was about as often too wide as too narrow.", "r²SCAN+U can choose the wrong magnetic order, or give one to a crystal that really has none.", "With a U, an order of the d orbitals can distort a crystal far more than it really does."], "caution": "The crystal's structure or ground state is in some doubt; see the notes after the results.", "structure": {"cell": {"a": 5.819, "c": 14.362}, "sites": [["Fe", "3a", 0, 0, 0], ["Fe", "9d", 0.5, 0, 0.5], ["Si", "6c", 0, 0, 0.375], ["O", "6c", 0, 0, 0.2604], ["O", "18f", 0.0243, 0.5063, 0.2529]], "relaxed_in": "r²SCAN+U (U = 2.5 eV on Fe)", "starting_structure": "a measured one from the Crystallography Open Database"}, "values": {"infrared_active_lines": 16, "strongest_line_cm-1": 815, "its_intensity_km_per_mol": 1999, "total_intensity_km_per_mol": 5064, "highest_polar_longitudinal_frequency_cm-1": 959, "lines": [{"frequency_cm-1": 144, "symmetry": "Au (∥ c)", "relative_intensity": 0, "raman_active": false, "kinetic_energy": "Fe 94%"}, {"frequency_cm-1": 145, "symmetry": "Eu (⊥ c)", "relative_intensity": 0, "raman_active": false, "kinetic_energy": "Fe 94%"}, {"frequency_cm-1": 169, "symmetry": "Eg", "relative_intensity": null, "raman_active": true, "kinetic_energy": "O 100%", "motion": "turns SiO₄ groups"}, {"frequency_cm-1": 197, "symmetry": "Eu (⊥ c)", "relative_intensity": 2, "raman_active": false, "kinetic_energy": "Fe 88%"}, {"frequency_cm-1": 204, "symmetry": "Au (∥ c)", "relative_intensity": 0, "raman_active": false, "kinetic_energy": "Fe 85%"}, {"frequency_cm-1": 215, "symmetry": "Eu (⊥ c)", "relative_intensity": 0, "raman_active": false, "kinetic_energy": "Fe 97%"}, {"frequency_cm-1": 281, "symmetry": "Ag", "relative_intensity": null, "raman_active": true, "kinetic_energy": "O 84%, Si 16%", "motion": "turns SiO₄ groups"}, {"frequency_cm-1": 284, "symmetry": "Eg", "relative_intensity": null, "raman_active": true, "kinetic_energy": "O 65%, Si 35%", "motion": "shifts SiO₄ groups"}, {"frequency_cm-1": 286, "symmetry": "Ag", "relative_intensity": null, "raman_active": true, "kinetic_energy": "O 78%, Si 22%", "motion": "shifts SiO₄ groups"}, {"frequency_cm-1": 297, "symmetry": "Au (∥ c)", "relative_intensity": 3, "raman_active": false, "kinetic_energy": "Fe 94%"}, {"frequency_cm-1": 300, "symmetry": "Eu (⊥ c)", "relative_intensity": 57, "raman_active": false, "kinetic_energy": "O 49%, Fe 47%", "motion": "stretches Fe–O"}, {"frequency_cm-1": 305, "symmetry": "Au (∥ c)", "relative_intensity": 26, "raman_active": false, "kinetic_energy": "Fe 53%, O 44%", "motion": "stretches Fe–O"}, {"frequency_cm-1": 330, "symmetry": "Eg", "relative_intensity": null, "raman_active": true, "kinetic_energy": "O 99%", "motion": "bends SiO₄ groups"}, {"frequency_cm-1": 362, "symmetry": "Eu (⊥ c)", "relative_intensity": 0, "raman_active": false, "kinetic_energy": "O 94%", "motion": "turns SiO₄ groups"}, {"frequency_cm-1": 364, "symmetry": "Au (∥ c)", "relative_intensity": 0, "raman_active": false, "kinetic_energy": "O 94%", "motion": "turns SiO₄ groups"}, {"frequency_cm-1": 488, "symmetry": "Eu (⊥ c)", "relative_intensity": 4, "raman_active": false, "kinetic_energy": "O 82%", "motion": "bends SiO₄ groups"}, {"frequency_cm-1": 491, "symmetry": "Au (∥ c)", "relative_intensity": 5, "raman_active": false, "kinetic_energy": "O 58%, Si 29%", "motion": "bends SiO₄ groups"}, {"frequency_cm-1": 498, "symmetry": "Eu (⊥ c)", "relative_intensity": 6, "raman_active": false, "kinetic_energy": "O 75%, Si 17%", "motion": "bends SiO₄ groups"}, {"frequency_cm-1": 560, "symmetry": "Eg", "relative_intensity": null, "raman_active": true, "kinetic_energy": "O 81%, Si 19%", "motion": "bends SiO₄ groups"}, {"frequency_cm-1": 563, "symmetry": "Ag", "relative_intensity": null, "raman_active": true, "kinetic_energy": "O 82%, Si 18%", "motion": "bends SiO₄ groups"}, {"frequency_cm-1": 784, "symmetry": "Eg", "relative_intensity": null, "raman_active": true, "kinetic_energy": "O 56%, Si 44%", "motion": "stretches Si–O antisymmetrically"}, {"frequency_cm-1": 805, "symmetry": "Au (∥ c)", "relative_intensity": 1, "raman_active": false, "kinetic_energy": "O 98%", "motion": "stretches Si–O symmetrically"}, {"frequency_cm-1": 808, "symmetry": "Ag", "relative_intensity": null, "raman_active": true, "kinetic_energy": "O 57%, Si 43%", "motion": "stretches Si–O antisymmetrically"}, {"frequency_cm-1": 815, "symmetry": "Eu (⊥ c)", "relative_intensity": 100, "raman_active": false, "kinetic_energy": "O 56%, Si 44%", "motion": "stretches Si–O antisymmetrically"}, {"frequency_cm-1": 834, "symmetry": "Au (∥ c)", "relative_intensity": 48, "raman_active": false, "kinetic_energy": "O 57%, Si 43%", "motion": "stretches Si–O antisymmetrically"}, {"frequency_cm-1": 838, "symmetry": "Ag", "relative_intensity": null, "raman_active": true, "kinetic_energy": "O 98%", "motion": "stretches Si–O symmetrically"}]}, "ground_state": {"method": "r²SCAN+U", "program": "dft", "energy_above_hull_meV_per_atom": 16, "magnetic_order": "antiferromagnetic"}, "notes_on_the_results": {"notes": ["The Born charges, as means over directions and each element's atoms, are 2.33 for Fe, 3.52 for Si and −2.04 for O. A line's dipole needn't follow from the mean Born charges, since their principal values run from −2.68 to −1.71 for O. A flat surface's strongest phonon polariton, at which the permittivity is −1, lies at 920 cm⁻¹.", "The remaining notes are on the crystal's structure and ground state.", "The crystal's structure is within 0.1 Å of space group Fd-3m.", "The crystal's relaxation began in space group Fd-3m with 14 atoms in the primitive cell, and didn't keep that symmetry.", "The crystal lies 16 meV per atom above another structure of this formula, a measured one (COD 9000469) in space group Pnma.", "The lowest calculated mixture of competing phases rests on the fitted energy of Fe, with which that metal's compounds are usually off by 0.1 eV for each of its atoms, and seldom by over 0.3. Alloys and other metal-rich compounds of Fe are left out in r²SCAN+U, and one of them might lower the mixture."]}, "run_times": {"this_property": ["r²SCAN+U finite-difference Γ-point phonons with their ground state (28 atoms, 64 k-points, spin-polarised): 19 min on 16 vCPUs (AMD EPYC).", "r²SCAN+U single point with Berry-phase polarisation, 29 runs (28 atoms, 5×5×5 k-mesh, spin-polarised): 21 s to 2.2 min each on 16 vCPUs, summing to 49 min.", "HSE06 single point (28 atoms, 25 k-points, spin-polarised): 6.8 min on 16 vCPUs (AMD EPYC).", "HSE06 DFPT permittivity and Born charges with their ground state (28 atoms, 25 k-points, further k-points of its own for the field's response, spin-polarised): 5.0 min on 32 vCPUs (AMD EPYC).", "Together these used 22 vCPU-hours."]}}